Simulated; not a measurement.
{"formula": "BaMo2TeO9", "space_group": "P2_1", "property": "surface energy and band edges", "of": {"face": "(1 0 0)", "termination": "Te, with 2 O at 0.41 Å, half a plane of O at 0.63 Å and BaO2 at 1.84 Å beneath it as cut"}, "method": {"name": "r²SCAN on a slab", "program": "dft"}, "notes": ["The cut isn't flat, but goes round some atoms.", "The cut breaks 9.1 Ba–O (2.86 to 3.22 Å) and 6.0 Mo–O (2.16 to 2.22 Å) bonds per nm², for the two new faces together.", "The slab is bare and stoichiometric. A learned potential (PET-OMat) chose its cut and starting positions, from which r²SCAN relaxed it, with its middle held.", "The values leave out spin–orbit coupling.", "The remaining notes are on the crystal's structure and ground state.", "In a wide-gap oxide of Ti, V, Nb, Ta, Mo or W, the gap in r²SCAN is typically 0 to 15% below the measured edge of absorption, by our tests."], "caution": "Some of these results are doubtful; see the notes after them.", "values": {"surface_energy_J_per_m2": null, "ionisation_energy_eV": null, "electron_affinity_eV": null}, "structure": {"cell": {"a": 5.566, "b": 7.488, "c": 8.852, "beta": 90.74}, "sites": [["Ba", "2a", 0.2221, 0, 0.4333], ["Mo", "2a", 0.2759, 0.5273, 0.2719], ["Mo", "2a", 0.2893, 0.7065, 0.8254], ["Te", "2a", 0.1168, 0.2682, 0.9227], ["O", "2a", 0.0029, 0.1492, 0.6947], ["O", "2a", 0.0393, 0.4864, 0.8312], ["O", "2a", 0.0484, 0.3492, 0.1289], ["O", "2a", 0.2103, 0.6868, 0.0578], ["O", "2a", 0.211, 0.7237, 0.6343], ["O", "2a", 0.2737, 0.3727, 0.4183], ["O", "2a", 0.4716, 0.9081, 0.8566], ["O", "2a", 0.4844, 0.0495, 0.171], ["O", "2a", 0.4823, 0.6845, 0.3363]], "relaxed_in": "r²SCAN", "starting_structure": "a measured one from the Crystallography Open Database", "slab": {"atoms": 52, "thickness_A": 11.1, "surface_cell": {"a": 7.49, "b": 8.85, "gamma": 90.0}}}, "ground_state": {"method": "r²SCAN", "program": "dft", "energy_above_hull_meV_per_atom": 4, "magnetic_order": "none"}, "notes_on_the_results": {"notes": ["More than 3.5 Å below the face, neighbouring atoms move 0.8 Å against each other as the slab relaxes, so it may no longer be a piece of this crystal. So its figures are unreliable, and none is given as a value."], "on_the_method": {"known_error": "None applies, since it gives no value."}}, "run_times": {"this_property": ["The learned potential PET-OMat, first guess at the structure, which DFT may not use (26 atoms): 10 s on 4 vCPUs (Intel Xeon).", "The learned potential PET-OMat, screening and relaxations of candidate slabs, 5 runs: from 2.6 min (at most 128 atoms, 1 face) to 18 min (at most 128 atoms, 14 faces) on 16 vCPUs, summing to 38 min.", "r²SCAN relaxation in a fixed cell, 9 runs (cell with vacuum): from 39 s (52 atoms, 6 k-points, 10 steps) to 2.0 min (130 atoms, 6 k-points, 10 steps) on 16 vCPUs (AMD EPYC), summing to 8.8 min.", "r²SCAN single point, 12 runs: from 21 s (52 atoms, 12 k-points, cell with vacuum) to 5.1 min (78 atoms, 70 k-points, cell with vacuum) on 16 vCPUs (AMD EPYC), summing to 12 min.", "r²SCAN single point, 7 runs: from 25 s (26 atoms, 36 k-points) to 50 s (52 atoms, 4 k-points, cell with vacuum) on 4 vCPUs (AMD EPYC), summing to 3.8 min.", "r²SCAN single point with band energies, 4 runs (cell with vacuum): from 78 s (78 atoms, 9 k-points, bands at 16 k-points) to 3.6 min (130 atoms, 6 k-points, bands at 14 k-points) on 16 vCPUs (AMD EPYC), summing to 8.1 min.", "r²SCAN single point with band energies, 2 runs (26 atoms, bands at 1 k-point): 17 s (16 k-points) and 19 s (24 k-points) on 4 vCPUs (AMD EPYC).", "HSE06 single point with band energies (26 atoms, 16 k-points, bands at 4 k-points): 42 s on 16 vCPUs (AMD EPYC).", "HSE06 single point, 3 runs (52 atoms, cell with vacuum): from 65 s (4 k-points) to 93 s (6 k-points) on 16 vCPUs (AMD EPYC), summing to 4.0 min.", "Together these used 19 vCPU-hours.", "These runs were for 6 cuts of its faces together."]}}